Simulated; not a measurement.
{"formula": "TlMnSnBr5", "space_group": "C2/c", "property": "Bader charges", "method": {"name": "r²SCAN+U+rVV10 (U = 1.7 eV on Mn), with Bader's analysis of the density", "program": "our DFT code", "known_error": "In our tests on over 100 crystals, our DFT code's and VASP's mean charges of an element differed by 0.01 e in the median, and by about 0.3 e at most, in perchlorates, where our DFT code's match a calculation with all the electrons."}, "notes": ["A Bader charge is not an oxidation state: in a salt it's usually smaller, and in an alloy it also counts how the atoms share the space.", "Our own script averages the atoms' charges, and gives any maximum of the density on a bond between two like atoms of a non-metal or metalloid to those atoms.", "The values leave out spin–orbit coupling.", "The remaining notes are on the crystal's structure and ground state.", "In our tests on five chlorides and bromides, the gap in r²SCAN with a U was up to 1.5 eV too narrow.", "With spin–orbit coupling a gap in r²SCAN+U+rVV10 is usually too narrow, so it needn't be nearer the real one than the gap without.", "r²SCAN+U+rVV10 can choose the wrong magnetic order, or give one to a crystal that really has none."], "values": {"mean_charges_e": {"Tl": 0.73, "Mn": 1.31, "Sn": 1.22, "Br": -0.65}, "mean_basin_volumes_Å3": {"Tl": 34.0, "Mn": 15.3, "Sn": 23.7, "Br": 40.5}}, "structure": {"cell": {"a": 9.339, "b": 12.698, "c": 10.143, "beta": 112.72}, "sites": [["Tl", "4e", 0, 0.3565, 0.25], ["Mn", "4e", 0, 0.6808, 0.25], ["Sn", "4a", 0, 0, 0], ["Br", "4e", 0, 0.1045, 0.25], ["Br", "8f", 0.133, 0.2099, 0.6253], ["Br", "8f", 0.1751, 0.4304, 0.9567]], "relaxed_in": "r²SCAN+U+rVV10 (U = 1.7 eV on Mn)", "starting_structure": "a calculated one from the Alexandria database"}, "ground_state": {"method": "r²SCAN+U+rVV10", "program": "our DFT code", "energy_above_hull_meV_per_atom": 88, "magnetic_order": "antiferromagnetic"}, "run_times": {"this_property": ["Our DFT code, r²SCAN+U+rVV10 single point with Bader charges (16 atoms, 84 k-points, spin-polarised): 62 s on 16 vCPUs (AMD EPYC)."]}}